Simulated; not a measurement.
{"formula": "LaRuGa3", "space_group": "Pm-3m", "property": "electric field gradients and quadrupole couplings", "method": {"name": "r²SCAN", "program": "dft", "known_error": "In our tests on 74 crystals, 83 quadrupole couplings of various elements lay typically 10% from the measured ones, and within 25% four times in five, though small ones can be far off."}, "notes": ["The gradients are for atoms at rest. Vzz is the tensor's principal value of largest size. A coupling is the size of eQVzz/h, for the isotope's tabulated quadrupole moment Q (Stone, IAEA, INDC(NDS)-0833, 2021)."], "caution": "The crystal's structure or ground state is in some doubt; see the notes after the results.", "values": {"sites": {"La": {"Vzz_1e21_V_per_m2": 0.0}, "Ru": {"Vzz_1e21_V_per_m2": 0.0}, "Ga": {"Vzz_1e21_V_per_m2": -17.9, "asymmetry": 0.0, "Vzz_axis": "along ⟨100⟩ (towards a neighbouring Ru)", "isotope": "69Ga", "quadrupole_coupling_size_MHz": 73.9, "highest_NQR_line_MHz": 37.0}}}, "structure": {"cell": {"a": 4.731}, "sites": [["La", "1a", 0, 0, 0], ["Ru", "1b", 0.5, 0.5, 0.5], ["Ga", "3c", 0, 0.5, 0.5]], "relaxed_in": "r²SCAN", "starting_structure": "a calculated one from the Alexandria database"}, "ground_state": {"method": "r²SCAN", "program": "dft", "energy_above_hull_meV_per_atom": 99, "magnetic_order": "none"}, "notes_on_the_results": {"notes": ["Among the atoms of Ga, Vzz lies along 3 different directions.", "By Löwdin's projections, Ga's p orbital along the axis of Vzz holds 0.80 electrons, and the two across it 0.59 each on average. These counts move charge from anions to cations, so they compare only between sites with like neighbours, and to about 0.03 electron. In our tests such counts followed large changes of a gradient, but not always those of about 10%.", "The remaining notes are on the crystal's structure and ground state.", "Another structure of this formula, one built by analogy with a form of GdRuGa₃, in space group Pm-3m too but with its atoms arranged differently, lies 32 meV per atom below the crystal."]}, "run_times": {"this_property": ["r²SCAN single point with electric field gradients, 2 runs (5 atoms): 19 s (2,048 k-points) and 27 s (3,456 k-points) on 4 vCPUs (Intel Xeon).", "r²SCAN single point (5 atoms, 864 k-points): 13 s on 4 vCPUs (Intel Xeon).", "Together these used 3.9 vCPU-minutes."]}}